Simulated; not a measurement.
{"series": "Permittivity and gap: perovskite SrTiO₃ with 3 Ba for Sr in 4 formula units, in the lowest arrangement found, as a (hkl) film at −2% biaxial strain", "what_changes": "the film's plane", "about": "These values are gathered from the members' own records, and the series may have further members that aren't given here. A pair of members is compared in the methods that have both. The methods disagree on it if two put it in opposite orders, each by more than any stated margin, and it's otherwise too close to tell if one is within that margin. Signs are counted likewise. A percentage is null where the mean size is within the margin. Agreement between methods doesn't show that they're right.", "quantities": [{"quantity": "1000 over the static permittivity normal to the film", "methods_and_checks": ["DFT in VASP at 0 K, in small ordered cells, from structures that the learned potential PET-MAD proposed. Each functional has its own relaxations. A ferroelectric cell's permittivity is that of one frozen domain. So a dopant or strain that makes it more polar can lower it here, and yet raise it at room temperature, by bringing the Curie point nearer. No such permittivity has a check against measurements. Of the checks against measurements that bear on such cells, r²SCAN+rVV10 passed 2 and missed 4, as the members' records say. It missed the check of changes with doping and alloying. A doped cell is one arrangement in one shape of cell, either of which can decide the sign of a change. Undoped SrTiO₃ is slightly ferroelectric here in r²SCAN+rVV10 and PBEsol, but not in the LDA, so a change that undoes this can raise its permittivity. The real crystal isn't polar even when cold, because of its ions' quantum motion, which is left out here."], "members": [{"member": "(001)", "note": "By formal charges, its ions' shifts give a polarisation in µC/cm² of 25.1 in r²SCAN+rVV10, 25.7 in PBEsol and 22.5 in the LDA. Its own record lists a doubt.", "r²SCAN+rVV10": 40.2, "PBEsol": 36.7, "LDA": 31.3}, {"member": "(110)", "note": "By formal charges, its ions' shifts give a polarisation in µC/cm² of 19.1 in r²SCAN+rVV10, 19.4 in PBEsol and 14.5 in the LDA. Its own record lists a doubt.", "r²SCAN+rVV10": 21.3, "PBEsol": 19.3, "LDA": 11.4}, {"member": "(111)", "note": "By formal charges, its ions' shifts give a polarisation in µC/cm² of 16.9 in r²SCAN+rVV10, 16.8 in PBEsol and 8.4 in the LDA. Its own record lists a doubt.", "r²SCAN+rVV10": 14.3, "PBEsol": 12.3, "LDA": 3.0}], "agreement": {"margin": 0.5, "all methods": {"on_each_member's_sign": {"agree": 3, "disagree": 0}, "on_each_pair's_order": {"agree": 3, "disagree": 0}}, "PBEsol against r²SCAN+rVV10": {"on_each_member's_sign": {"agree": 3, "disagree": 0}, "on_each_pair's_order": {"agree": 3, "disagree": 0}, "mean_difference": -2.5, "mean_absolute_difference_as_percent_of_the_mean_size": 9.9, "mean_absolute_difference_in_changes_between_members_as_percent_of_their_mean_size": 5.8}, "LDA against r²SCAN+rVV10": {"on_each_member's_sign": {"agree": 3, "disagree": 0}, "on_each_pair's_order": {"agree": 3, "disagree": 0}, "mean_difference": -10.0, "mean_absolute_difference_as_percent_of_the_mean_size": 39.7, "mean_absolute_difference_in_changes_between_members_as_percent_of_their_mean_size": 9.3}}}, {"quantity": "1000 over the mean static permittivity", "methods_and_checks": ["DFT in VASP at 0 K, in small ordered cells, from structures that the learned potential PET-MAD proposed. Each functional has its own relaxations. A ferroelectric cell's permittivity is that of one frozen domain. So a dopant or strain that makes it more polar can lower it here, and yet raise it at room temperature, by bringing the Curie point nearer. No such permittivity has a check against measurements. Of the checks against measurements that bear on such cells, r²SCAN+rVV10 passed 2 and missed 4, as the members' records say. It missed the check of changes with doping and alloying. A doped cell is one arrangement in one shape of cell, either of which can decide the sign of a change. Undoped SrTiO₃ is slightly ferroelectric here in r²SCAN+rVV10 and PBEsol, but not in the LDA, so a change that undoes this can raise its permittivity. The real crystal isn't polar even when cold, because of its ions' quantum motion, which is left out here."], "members": [{"member": "(001)", "note": "By formal charges, its ions' shifts give a polarisation in µC/cm² of 25.1 in r²SCAN+rVV10, 25.7 in PBEsol and 22.5 in the LDA. Its own record lists a doubt.", "r²SCAN+rVV10": 9.1, "PBEsol": 8.9, "LDA": 12.8}, {"member": "(110)", "note": "By formal charges, its ions' shifts give a polarisation in µC/cm² of 19.1 in r²SCAN+rVV10, 19.4 in PBEsol and 14.5 in the LDA. Its own record lists a doubt.", "r²SCAN+rVV10": 10.9, "PBEsol": 10.7, "LDA": 9.9}, {"member": "(111)", "note": "By formal charges, its ions' shifts give a polarisation in µC/cm² of 16.9 in r²SCAN+rVV10, 16.8 in PBEsol and 8.4 in the LDA. Its own record lists a doubt.", "r²SCAN+rVV10": 11.0, "PBEsol": 9.9, "LDA": 3.5}], "agreement": {"margin": 0.3, "all methods": {"on_each_member's_sign": {"agree": 3, "disagree": 0}, "on_each_pair's_order": {"agree": 0, "disagree": 2, "too_close_to_tell": 1}}, "PBEsol against r²SCAN+rVV10": {"on_each_member's_sign": {"agree": 3, "disagree": 0}, "on_each_pair's_order": {"agree": 2, "disagree": 0, "too_close_to_tell": 1}, "mean_difference": -0.5, "mean_absolute_difference_as_percent_of_the_mean_size": 4.8, "mean_absolute_difference_in_changes_between_members_as_percent_of_their_mean_size": 47.4}, "LDA against r²SCAN+rVV10": {"on_each_member's_sign": {"agree": 3, "disagree": 0}, "on_each_pair's_order": {"agree": 0, "disagree": 2, "too_close_to_tell": 1}, "mean_difference": -1.6, "mean_absolute_difference_as_percent_of_the_mean_size": 39.4, "mean_absolute_difference_in_changes_between_members_as_percent_of_their_mean_size": 589.5}}}, {"quantity": "the permittivity between fields of ±1 MV/cm normal to the film", "methods_and_checks": ["DFT in VASP at 0 K, in small ordered cells, from structures that the learned potential PET-MAD proposed. Each functional has its own relaxations. Of the checks against measurements that bear on such cells, r²SCAN+rVV10 passed none and missed 1, as the members' records say. A doped cell is one arrangement in one shape of cell, either of which can decide the sign of a change."], "members": [{"member": "(001)", "note": "Its own record lists a doubt.", "r²SCAN+rVV10": 24.9, "PBEsol": 27.2, "LDA": 32.0}, {"member": "(110)", "note": "The field switches it in the LDA. Its own record lists a doubt.", "r²SCAN+rVV10": 48.6, "PBEsol": 53.9, "LDA": 333.0}, {"member": "(111)", "note": "The field switches it in every functional. Its own record lists a doubt.", "r²SCAN+rVV10": 367.0, "PBEsol": 372.0, "LDA": 303.0}], "agreement": {"margin": 9.1, "all methods": {"on_each_member's_sign": {"agree": 3, "disagree": 0}, "on_each_pair's_order": {"agree": 2, "disagree": 1}}, "PBEsol against r²SCAN+rVV10": {"on_each_member's_sign": {"agree": 3, "disagree": 0}, "on_each_pair's_order": {"agree": 3, "disagree": 0}, "mean_difference": 4.2, "mean_absolute_difference_as_percent_of_the_mean_size": 2.9, "mean_absolute_difference_in_changes_between_members_as_percent_of_their_mean_size": 0.9}, "LDA against r²SCAN+rVV10": {"on_each_member's_sign": {"agree": 3, "disagree": 0}, "on_each_pair's_order": {"agree": 2, "disagree": 1}, "mean_difference": 75.8, "mean_absolute_difference_as_percent_of_the_mean_size": 80.7, "mean_absolute_difference_in_changes_between_members_as_percent_of_their_mean_size": 101.8}}}, {"quantity": "the gap, in eV", "methods_and_checks": ["DFT in VASP at 0 K, in small ordered cells, from structures that the learned potential PET-MAD proposed. Each functional has its own relaxations, but for the hybrids and any G₀W₀, which are on the r²SCAN+rVV10 structures. Of the checks against measurements that bear on such cells, HSE06 passed 1 and missed none, as the members' records say. A doped cell is one arrangement in one shape of cell, either of which can decide the sign of a change."], "members": [{"member": "(001)", "note": "Its own record lists a doubt.", "r²SCAN+rVV10": 2.27, "PBEsol": 1.87, "LDA": 1.86, "HSE06": 3.4, "dielectric-dependent hybrid": 3.37}, {"member": "(110)", "note": "Its own record lists a doubt.", "r²SCAN+rVV10": 2.41, "PBEsol": 1.99, "LDA": 1.88, "HSE06": 3.51, "dielectric-dependent hybrid": 3.46}, {"member": "(111)", "note": "Its own record lists a doubt.", "r²SCAN+rVV10": 2.47, "PBEsol": 2.05, "LDA": 1.85, "HSE06": 3.57, "dielectric-dependent hybrid": 3.5}], "agreement": {"margin": 0.02, "all methods": {"on_each_member's_sign": {"agree": 3, "disagree": 0}, "on_each_pair's_order": {"agree": 0, "disagree": 1, "too_close_to_tell": 2}}, "PBEsol against r²SCAN+rVV10": {"on_each_member's_sign": {"agree": 3, "disagree": 0}, "on_each_pair's_order": {"agree": 3, "disagree": 0}, "mean_difference": -0.413, "mean_absolute_difference_as_percent_of_the_mean_size": 17.3, "mean_absolute_difference_in_changes_between_members_as_percent_of_their_mean_size": 10.0}, "LDA against r²SCAN+rVV10": {"on_each_member's_sign": {"agree": 3, "disagree": 0}, "on_each_pair's_order": {"agree": 0, "disagree": 1, "too_close_to_tell": 2}, "mean_difference": -0.52, "mean_absolute_difference_as_percent_of_the_mean_size": 21.8, "mean_absolute_difference_in_changes_between_members_as_percent_of_their_mean_size": 105.0}, "HSE06 against r²SCAN+rVV10": {"on_each_member's_sign": {"agree": 3, "disagree": 0}, "on_each_pair's_order": {"agree": 3, "disagree": 0}, "mean_difference": 1.11, "mean_absolute_difference_as_percent_of_the_mean_size": 46.6, "mean_absolute_difference_in_changes_between_members_as_percent_of_their_mean_size": 15.0}, "dielectric-dependent hybrid against r²SCAN+rVV10": {"on_each_member's_sign": {"agree": 3, "disagree": 0}, "on_each_pair's_order": {"agree": 3, "disagree": 0}, "mean_difference": 1.06, "mean_absolute_difference_as_percent_of_the_mean_size": 44.5, "mean_absolute_difference_in_changes_between_members_as_percent_of_their_mean_size": 35.0}}}]}